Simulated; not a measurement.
{"formula": "AgIn3P2Te2", "space_group": "P-4m2", "property": "point defect", "of": {"defect": "Ni on In's site", "site": ["In", "1d", 0, 0, 0.5]}, "method": {"name": "HSE06 supercell at one k-point, with the atoms held where r²SCAN+rVV10 left them after a search in PBEsol, and corrected for its size", "program": "VASP 6.6.1, with our DFT code for the band gap and the permittivities, and pydefect 0.10.1 for the correction", "known_error": "Twelve levels of V to Ni in five semiconductors, none an oxide or halide, lay 0.2 eV too near the valence band on average and up to 0.75."}, "notes": ["Charges from +1 to −3 were calculated, in a supercell of 48 atoms whose images lie 9.6 Å apart. There, at one mean-value k-point, away from Γ, VASP relaxed 24 defect structures with PBEsol, and then, with r²SCAN+rVV10, the best at each charge that the defect held. A relaxation stops, often at its first step in the second functional, once it is predicted to gain under 4 meV more in the first or 8 meV in the second, and that gain is counted. One that runs out of steps may have up to 50 meV left. The size correction (after Kumagai and Oba) uses a static permittivity of 11.1 to 11.6 by axis, from our DFT code's perturbation theory with r²SCAN. That functional gives this crystal a direct gap of only 0.35 eV, so the permittivity is a rough one, from a coarse k-mesh that avoids the points of high symmetry. Of two sites it is on the one that is lowest at a charge of −1, by 0.01 eV in PBEsol. Its other charges were started only there, and on another site its levels may differ.", "Where Ni has a partly filled d or f shell, its levels are less sure, since its structures and spins come from semilocal functionals, and a hybrid too can misplace such a shell.", "Only the nearest neighbours are listed, so longer bonds may be left out.", "The remaining notes are on the crystal's structure and ground state.", "The ground state's two gaps alone don't show whether spin–orbit coupling has inverted the bands.", "r²SCAN+rVV10 puts Cu's and Ag's filled d levels too high, so such a compound's gap is typically 0.6 to 1.1 eV too narrow, and can close.", "With spin–orbit coupling a gap in r²SCAN+rVV10 is usually too narrow, unless the bands are inverted, so it needn't be nearer the real one than the gap without."], "caution": "Some of these results are doubtful; see the notes after them.", "values": {"host_band_gap_eV": 0.72, "stable_charges": [0, -1], "further_charges_may_be_stable": true, "transition_levels": [{"charges": "0/-1", "above_valence_band_eV": null, "below_conduction_band_eV": null}]}, "structure": {"cell": {"a": 4.301, "c": 12.629}, "sites": [["Ag", "1a", 0, 0, 0], ["In", "1d", 0, 0, 0.5], ["In", "2f", 0.5, 0.5, 0.2755], ["P", "2g", 0, 0.5, 0.3877], ["Te", "2g", 0, 0.5, 0.8642]], "relaxed_in": "r²SCAN+rVV10", "starting_structure": "a calculated one, made by putting other elements into a structure from the Materials Project or the Crystallography Open Database and relaxing it with the learned potential PET-OMat"}, "ground_state": {"method": "r²SCAN+rVV10", "program": "our DFT code", "energy_above_hull_meV_per_atom": 25, "magnetic_order": "none"}, "notes_on_the_results": {"notes": ["VASP then ran HSE06 on three of the defect's structures and on the perfect cell, with the atoms held. Those are the states that were stable in r²SCAN or might become so, with any other spin that lay lowest in PBEsol but that neither of the two could hold, and the hybrid hasn't tested any other charge. The valence-band top is the perfect cell's highest level, moved by r²SCAN's step from its k-point to the true top, and the gap of 0.7 eV is HSE06's by our DFT code. These values leave out spin–orbit coupling, which narrows the ground state's gap by 0.12 eV.", "As the Fermi level rises through the gap, the defect's charge goes from 0 to −1. (0/−1) isn't settled: at a charge of 0, a further hole may well be held like the one before it, but this method can't show by how much. It isn't known whether the defect can turn positive.", "Counting from the valence-band top, the study from r²SCAN+rVV10's energies, in the same gap, has (0/−1) not settled; (−1/−2) at 0.52 eV.", "At a charge of −1, with two unpaired electrons and 81% of the atoms' spin on one Ni, it has 4 P at 2.28 to 2.33 Å, where In had 4 P at 2.58 Å.", "In HSE06 some of the charge is in a band at a charge of 0, so that state is left out.", "These further numbers aren't settled. A state at a charge of 0 isn't counted, since some of the charge is in a band. If it is counted, then by HSE06's own states, at 0, −1 and −2, (0/−1) lies 0.25 eV inside the valence band. The energy of so spread a hole depends on the cell. At its one k-point, the perfect crystal's highest filled level lies 0.07 eV below the valence-band top, and the hole gains up to 0.09 eV by exchange with itself."]}, "run_times": {"this_property": ["Our DFT code, r²SCAN single point, 2 runs (8 atoms): 6 s (36 k-points) and 9 s (144 k-points) on 4 vCPUs (AMD EPYC 9R45).", "Our DFT code, r²SCAN single point with band energies, 4 runs (8 atoms): from 10 s (100 k-points, bands at 3 k-points) to 29 s (100 k-points, bands at 78 k-points) on 4 vCPUs (Intel Xeon), summing to 65 s.", "Our DFT code, HSE06 single point with band energies (8 atoms, 147 k-points, bands at 4 k-points): 2.3 min on 16 vCPUs (AMD EPYC).", "Our DFT code, HSE06 single point (8 atoms, 147 k-points): 84 s on 16 vCPUs (Intel Xeon).", "Our DFT code, r²SCAN DFPT permittivity and Born charges with their ground state (8 atoms, 36 k-points): 3.2 min on 4 vCPUs (Intel Xeon 6975P-C).", "Our DFT code, r²SCAN DFPT Γ-point phonons with their ground state (8 atoms, 36 k-points): 26 min on 4 vCPUs (Intel Xeon Platinum 8375C).", "pydefect, finite-size charge corrections, 25 runs: 1 to 2 s each on 4 vCPUs, summing to 48 s.", "Its runs, timed or not, include those on the perfect crystal, and the semilocal search for the defect's structures."]}}